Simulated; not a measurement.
{"formula": "KF·2H2O", "space_group": "Pmc2_1", "property": "relaxed structure and formation energy", "method": {"name": "r²SCAN+rVV10", "program": "dft", "known_error": "On layered crystals in our tests, it missed measured formation enthalpies by 0.08 eV per atom and volumes by 1.9% on average. Its competing phases and elements may have used one too. Put on one zero, their energies agreed within 0.13 meV per atom in nine of ten, but about one magnetic run in fifty ended in another state."}, "notes": ["A learned potential took the relaxation's first steps, and DFT finished it. No distortion of lower symmetry was looked for, except any that an order of spins or orbitals brings, so the crystal may be unstable against one.", "The hull is built from a list of measured and predicted phases of these elements, in the same method. Most of those were relaxed by a learned potential and then loosely by DFT, which in a few left the potential's cell as it was.", "The formation energy leaves out zero-point energy, which matters with so much hydrogen.", "A label such as O1 counts that element's sites, in the structure's order.", "The formation energy is relative to bcc K, O₂ molecules, H₂ molecules and F₂ molecules.", "Our list of phases has no other structure of this formula, so none was compared.", "The gap in r²SCAN+rVV10 is typically 20 to 30% too narrow, by our tests."], "structure": {"cell": {"a": 4.054, "b": 5.099, "c": 8.654}, "sites": [["K", "2a", 0, 0.1093, 0], ["O", "2a", 0, 0.3009, 0.2903], ["O", "2b", 0.5, 0.2068, 0.6048], ["H", "2b", 0.5, 0.2739, 0.7106], ["H", "2b", 0.5, 0.3621, 0.5386], ["H", "4c", 0.1906, 0.4054, 0.3228], ["F", "2b", 0.5, 0.4028, 0.893]], "relaxed_in": "r²SCAN+rVV10", "before_relaxation": {"source": "a calculated one from the Materials Project", "space_group": "Pmc2_1", "cell": {"a": 4.127, "b": 5.194, "c": 8.856}, "sites": [["K", "2a", 0, 0.1083, 0], ["O", "2a", 0, 0.2971, 0.2885], ["O", "2b", 0.5, 0.2079, 0.6037], ["H", "2b", 0.5, 0.2741, 0.7081], ["H", "2b", 0.5, 0.3607, 0.5372], ["H", "4c", 0.1899, 0.4008, 0.3199], ["F", "2b", 0.5, 0.4076, 0.889]]}}, "values": {"formation_energy_eV_per_atom": -1.552, "energy_above_hull_meV_per_atom": 0, "cohesive_energy_eV_per_atom": 3.66, "band_gap_eV": 5.86, "gap_is_direct": false, "least_direct_gap_eV": 6.06, "density_g_per_cm3": 1.75, "volume_Å3_per_atom": 11.18, "magnetic_order": "none", "dimensions_of_bonding": 2, "is_polar": true, "nearest_neighbours_Å": {"O–H": 0.98, "H–F": 1.7, "K–F": 2.68}, "neighbours": {"K": "2 F at 2.68 Å and 4 O (1 at 2.70, 2 at 2.74 and 1 at 2.77 Å) [KF₂O₄ octahedron, angles 77 to 101°; 1 more O at 3.51 Å]", "O1 and O2": "2 H at 0.98 Å (104 to 105° apart) and 2 K at 2.70 to 2.77 Å (K–O–K 95 to 110°)", "H1, H2 and H3": "1 O at 0.98 Å, facing 1 F at 1.70 to 1.74 Å (O–H···F 169 to 178°)", "F": "4 H (2 at 1.70, 1 at 1.71 and 1 at 1.74 Å) (bonded to other atoms) and 2 K at 2.68 Å (K–F–K 98°)"}, "lowest_mixture_of_other_formulas": [{"formula": "KF·4H2O", "space_group": "P2_1/c", "share_of_atoms": 0.875, "formation_energy_eV_per_atom": -1.344, "structure_is_from": "the Materials Project"}, {"formula": "KF", "space_group": "Fm-3m", "share_of_atoms": 0.125, "formation_energy_eV_per_atom": -2.967, "structure_is_from": "the Materials Project"}], "energy_above_that_mixture_meV_per_atom": -5}, "measured": ["Measured: density 1.671 g/cm³ (orthorhombic).", "Measured: formation enthalpy -1159 kJ/mol for KF(H2O)2 (orthorhombic, 298 K).", "Measured: formation enthalpy -278.11 kcal/mol for KF(H2O)2 (298 K).", "Measured: formation enthalpy -1.501 eV/atom (298 K)."], "notes_on_the_results": {"notes": ["The strongest bonds, judged by their lengths, form layers, and the shortest contact between those is H–F at 1.70 Å. Between atoms other than H it is O–F at 2.68 Å.", "The relaxed crystal is itself among the listed phases, one from the Materials Project, and the Materials Project or the COD lists a sample in its space group.", "No moments survive from a start with parallel spins.", "The band gap is indirect, from the zone-boundary point k = (0.5, 0.5, 0) to Γ. The least direct gap lies at Γ. Here k is in the reciprocal axes of the conventional cell."]}, "run_times": {"relaxation_and_ground_state": ["r²SCAN+rVV10 single point (16 atoms, 48 k-points, spin-polarised): 9 s on 4 vCPUs (AMD EPYC).", "r²SCAN+rVV10 relaxation (16 atoms, 48 k-points, 8 steps): 11 s on 4 vCPUs (AMD EPYC).", "r²SCAN+rVV10 relaxation (16 atoms, 210 k-points, 2 steps): 9 s on 16 vCPUs (AMD EPYC).", "r²SCAN+rVV10 single point with band energies (16 atoms, 48 k-points, bands at 85 k-points): 9 s on 16 vCPUs (AMD EPYC).", "r²SCAN+rVV10 single point with band energies, 2 runs (16 atoms, 48 k-points): 8 s (bands at 16 k-points) and 8 s (bands at 8 k-points) on 4 vCPUs (AMD EPYC).", "Together these used 7.2 vCPU-minutes."]}}